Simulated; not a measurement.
{"formula": "CaO", "space_group": "Fm-3m", "property": "Seebeck coefficient against doping and temperature", "of": {"carriers": "holes"}, "method": {"name": "Boltzmann equation at a constant relaxation time, on HSE06's bands with spin–orbit coupling, as our own script fitted them to its levels and r²SCAN's", "program": "The DFT code and BoltzTraP2 26.3.1", "known_error": "In our only tests with gaps over 1 eV in r²SCAN, on three oxides and TiCoSb, whose gaps reach 2.2 eV, it fell short of all 14 measured coefficients, typically by a third."}, "notes": ["BoltzTraP2 interpolated the bands from 144 k-points that symmetry leaves distinct, and misses further points near the edges by about 1 meV.", "Each mass is that of one parabolic band with as many holes and the same conductivity or Seebeck coefficient.", "While one sign of carrier conducts, the coefficient depends on how the relaxation time changes with energy, and not on its length. The second set of values has scattering in proportion to the density of states, which in doped crystals missed measurements by more, nearly always falling short, and sometimes had the wrong sign.", "Doping only moves the Fermi level in the static crystal's bands, which is crude at 10²¹ per cm³. Phonon drag and polarons are left out, and whether the crystal can be so doped or so heated isn't calculated.", "The remaining notes are on the crystal's structure and ground state.", "The gap in r²SCAN is typically 20 to 30% too narrow, by our tests."], "caution": "Some of these results are doubtful; see the notes after them.", "structure": {"cell": {"a": 4.795}, "sites": [["Ca", "4a", 0, 0, 0], ["O", "4b", 0.5, 0.5, 0.5]], "relaxed_in": "r²SCAN", "starting_structure": "a measured one from the Crystallography Open Database"}, "values": {"net_doping_per_cm3": [1e+18, 1e+19, 1e+20, 1e+21], "seebeck_coefficient_microvolt_per_K": {"300 K": [636, 439, 251, 99], "600 K": [744, 546, 351, 171], "900 K": [811, 613, 416, 230]}, "seebeck_coefficient_with_scattering_by_density_of_states_microvolt_per_K": {"300 K": [555, 359, 179, 61], "600 K": [669, 471, 278, 111], "900 K": [730, 532, 335, 152]}, "conductivity_over_relaxation_time_1e18_per_ohm_m_s": {"300 K": [0.019, 0.19, 1.8, 19], "600 K": [0.018, 0.18, 1.8, 18], "900 K": [0.017, 0.17, 1.7, 17]}, "fermi_level_below_the_valence_band_top_eV": {"300 K": [-0.12, -0.06, 0.01, 0.12], "600 K": [-0.3, -0.18, -0.06, 0.09], "900 K": [-0.51, -0.34, -0.15, 0.05]}, "conductivity_mass_in_electron_masses": {"300 K": [1.5, 1.5, 1.5, 1.5], "600 K": [1.6, 1.6, 1.6, 1.6], "900 K": [1.6, 1.6, 1.6, 1.7]}, "seebeck_mass_in_electron_masses": {"300 K": [3.0, 3.0, 3.2, 3.5], "600 K": [3.5, 3.5, 3.5, 3.7], "900 K": [3.9, 3.9, 3.9, 4.1]}, "highest_power_factor_over_relaxation_time_1e10_W_per_m_K2_s": {"300 K": 18, "600 K": 52, "900 K": 89}, "doping_at_that_power_factor_per_cm3": {"300 K": 7e+20, "600 K": 1e+21, "900 K": 1e+21}, "seebeck_coefficient_at_that_power_factor_microvolt_per_K": {"300 K": 116, "600 K": 171, "900 K": 230}, "gap_of_these_bands_eV": 5.3}, "ground_state": {"method": "r²SCAN", "program": "dft", "energy_above_hull_meV_per_atom": 0, "magnetic_order": "none"}, "notes_on_the_results": {"notes": ["The bands are r²SCAN's, corrected by a fit to HSE06's own levels at 64 k-points. Near the edges the fit misses a point that is left out of it by about 2 meV, on average.", "The bands have a gap of 5.30 eV, against a gap of 4.19 eV in r²SCAN with spin–orbit coupling.", "Within 0.3 eV of their top, the valence bands have maxima at Γ (one valley, shared by 2 bands) and at Γ (one valley, 0.05 eV lower).", "The highest power factor is sought among the dopings of 10¹⁷ to 10²¹ per cm³ that give the coefficient the carriers' own sign, and leave the Fermi level within 0.5 eV of the gap. At 600 and 900 K it is still rising at one of those limits."]}, "run_times": {"this_property": ["r²SCAN+SOC single point with band energies, 5 runs (2 atoms, 7×7×7 k-mesh): from 2 s (bands at 3 k-points) to 7 s (bands at 88 k-points) on 4 vCPUs, summing to 23 s.", "Gaussian-process model of a hybrid's correction to the bands, 3 runs: 1 to 2 s each on 4 vCPUs (Intel Xeon), summing to 4 s.", "HSE06+SOC single point with band energies, 2 runs (2 atoms, 6×6×6 k-mesh, light settings): 29 s (bands at 20 k-points) and 32 s (bands at 28 k-points) on 16 vCPUs (AMD EPYC).", "BoltzTraP2, band interpolation and Boltzmann transport (2 atoms, 4 bands, 144 irreducible k-points): 13 s on 4 vCPUs (Intel Xeon).", "BoltzTraP2, band interpolation and search for valleys (2 atoms, 4 bands, 144 irreducible k-points): 7 s on 4 vCPUs (Intel Xeon).", "Together these used 19 vCPU-minutes."]}}